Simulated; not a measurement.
{"formula": "CsAu2F7", "space_group": "C2/c", "property": "Mössbauer parameters", "of": {"nucleus": "197Au"}, "method": {"name": "r²SCAN", "program": "dft", "known_error": "Those of linear gold(I) were 11 to 38% too small, and those of square-planar gold(III) up to 1.9 mm/s off, most of all where the measured one is near zero."}, "notes": ["Spin–orbit coupling is left out, which can move the gradients at and beside Au. In our tests it moved some heavy elements' by next to nothing, and Bi's in Bi₂Se₃ by over half.", "The remaining notes are on the crystal's structure and ground state.", "In our tests on compounds of Rh, Ir, Pd, Pt or Au with oxygen or a halogen, the gap in r²SCAN was typically 30 to 50% narrower than HSE06's, which may itself be too wide.", "With spin–orbit coupling a gap in r²SCAN is usually too narrow, so it needn't be nearer the real one than the gap without."], "structure": {"cell": {"a": 11.452, "b": 10.803, "c": 7.464, "beta": 125.14}, "sites": [["Cs", "4e", 0, 0.193, 0.25], ["Au", "8f", 0.1868, 0.3999, 0.8533], ["F", "4e", 0, 0.6805, 0.25], ["F", "8f", 0.1322, 0.0333, 0.0486], ["F", "8f", 0.1421, 0.453, 0.4478], ["F", "8f", 0.2328, 0.2509, 0.7628]], "relaxed_in": "r²SCAN", "starting_structure": "a calculated one from the Materials Project"}, "values": {"sites": {"Au": {"isomer_shift_mm_per_s": null, "quadrupole_splitting_mm_per_s": -2.83, "Vzz_1e21_V_per_m2": -24.8, "asymmetry": 0.7, "Vzz_axis": "at 89° to its shortest bond (to F)"}}}, "ground_state": {"method": "r²SCAN", "program": "dft", "energy_above_hull_meV_per_atom": 0, "magnetic_order": "none"}, "notes_on_the_results": {"notes": ["The parameters are for atoms at rest. Velocities are for the γ ray of 77.3 keV. The splitting has the sign of eQVzz, for the ground level's tabulated quadrupole moment Q of +547 mb (Stone, IAEA, INDC(NDS)-0833, 2021).", "At Au the isomer shift comes out as −0.77 mm/s.", "By Löwdin's projections in the DFT code, Au's d orbitals hold 8.83 electrons, and dxy + dx²−y² − (dxz + dyz)/2 − dz² is −0.89, with z along the axis of Vzz. These counts move charge from anions to cations, so they compare only between sites with like neighbours, and to about 0.03 electron. A positive imbalance makes Vzz more positive, but uneven p orbitals, which aren't counted, often outweigh it.", "The isomer shift is against a source in Pt, from the density at the nucleus by a straight line that is fitted to the measured shifts of 12 sites. It misses those by nearly a fifth of their range, so the shift isn't given as a value."]}, "run_times": {"this_property": ["r²SCAN single point with electric field gradients (20 atoms, 100 k-points): 26 s on 4 vCPUs (Intel Xeon).", "r²SCAN single point (20 atoms, 100 k-points): 15 s on 16 vCPUs (AMD EPYC).", "Together these used 5.7 vCPU-minutes."]}}